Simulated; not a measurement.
{"formula": "Ag2MgSnSe4", "space_group": "I-4", "property": "infrared spectrum", "method": {"name": "r²SCAN+rVV10, from the harmonic vibrations at Γ and the Born charges, with the response to a field in r²SCAN", "program": "dft", "known_error": "In our tests of r²SCAN on 200 measured infrared and Raman lines of 41 crystals, half of the frequencies were within 1.6% and nine in ten within 7%, soft ones worst, but no intensity was compared with a measurement."}, "notes": ["By symmetry, the optical modes are 3A, seen in Raman spectra alone; and 6B + 6E, seen in both Raman and infrared spectra.", "The lines are at their harmonic, transverse frequencies. Stability away from Γ wasn't calculated. Only some are described one by one, mostly the strongest. Intensities are areas, averaged over directions and for a mole of the formula as it's written. A relative one has the largest as 100. Brackets give the direction of the field that is absorbed. Only the main shares of the kinetic energy are given. A line with no motion named may still stretch bonds.", "The values leave out spin–orbit coupling.", "The remaining notes are on the crystal's structure and ground state.", "r²SCAN+rVV10 puts Cu's and Ag's filled d levels too high, so such a compound's gap is typically 0.6 to 1.1 eV too narrow, and can close."], "caution": "Some of these results are doubtful; see the notes after them.", "structure": {"cell": {"a": 6.074, "c": 11.695}, "sites": [["Ag", "2a", 0, 0, 0], ["Ag", "2c", 0, 0.5, 0.25], ["Mg", "2b", 0, 0, 0.5], ["Sn", "2d", 0, 0.5, 0.75], ["Se", "8g", 0.2378, 0.2527, 0.6245]], "relaxed_in": "r²SCAN+rVV10", "starting_structure": "a calculated one from the Alexandria database"}, "values": {"infrared_active_lines": 12, "strongest_line_cm-1": 284, "its_intensity_km_per_mol": 409, "total_intensity_km_per_mol": 1313, "highest_polar_longitudinal_frequency_cm-1": 298, "lines": [{"frequency_cm-1": 18, "symmetry": "E (⊥ c)", "relative_intensity": 0, "raman_active": true, "kinetic_energy": "Ag 65%, Se 32%"}, {"frequency_cm-1": 72, "symmetry": "E (⊥ c)", "relative_intensity": 2, "raman_active": true, "kinetic_energy": "Se 38%, Ag 29%, Sn 26%"}, {"frequency_cm-1": 123, "symmetry": "E (⊥ c)", "relative_intensity": 11, "raman_active": true, "kinetic_energy": "Ag 45%, Se 40%"}, {"frequency_cm-1": 140, "symmetry": "B (∥ c)", "relative_intensity": 10, "raman_active": true, "kinetic_energy": "Se 60%, Ag 25%"}, {"frequency_cm-1": 154, "symmetry": "B (∥ c)", "relative_intensity": 12, "raman_active": true, "kinetic_energy": "Se 69%, Ag 24%"}, {"frequency_cm-1": 155, "symmetry": "E (⊥ c)", "relative_intensity": 18, "raman_active": true, "kinetic_energy": "Se 69%, Ag 29%"}, {"frequency_cm-1": 227, "symmetry": "E (⊥ c)", "relative_intensity": 76, "raman_active": true, "kinetic_energy": "Se 56%, Sn 44%", "motion": "stretches Sn–Se"}, {"frequency_cm-1": 229, "symmetry": "B (∥ c)", "relative_intensity": 32, "raman_active": true, "kinetic_energy": "Se 56%, Sn 43%", "motion": "stretches Sn–Se"}, {"frequency_cm-1": 278, "symmetry": "B (∥ c)", "relative_intensity": 59, "raman_active": true, "kinetic_energy": "Mg 79%, Se 21%", "motion": "stretches Mg–Se"}, {"frequency_cm-1": 284, "symmetry": "E (⊥ c)", "relative_intensity": 100, "raman_active": true, "kinetic_energy": "Mg 81%, Se 19%", "motion": "stretches Mg–Se"}], "all_absorbing_lines_cm-1": [18, 49, 52, 72, 123, 140, 154, 155, 227, 229, 278, 284], "their_relative_intensities": [0, 0, 0, 2, 11, 10, 12, 18, 76, 32, 59, 100]}, "ground_state": {"method": "r²SCAN+rVV10", "program": "dft", "energy_above_hull_meV_per_atom": 19, "magnetic_order": "none"}, "notes_on_the_results": {"notes": ["The Born charges, as means over directions and each element's atoms, are 1.18 for Ag, 1.96 for Mg, 2.95 for Sn and −1.82 for Se.", "The lowest vibration at Γ, at 18 cm⁻¹, is too near zero to tell whether the crystal would distort."]}, "run_times": {"this_property": ["r²SCAN+rVV10 finite-difference Γ-point phonons with their ground state (8 atoms, 200 k-points): 5.6 min on 16 vCPUs (Intel Xeon).", "r²SCAN DFPT permittivity and Born charges with their ground state (8 atoms, 200 k-points, 800-point k-mesh for the field's response in a reduced basis): 8.0 min on 16 vCPUs (AMD EPYC).", "r²SCAN DFPT permittivity and Born charges with their ground state (8 atoms, 800 k-points, 2,560-point k-mesh for the field's response in a reduced basis): 9.8 min on 32 vCPUs (AMD EPYC).", "Together these used 8.8 vCPU-hours."]}}